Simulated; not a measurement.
{"formula": "Cs2Mg3SiAs4", "space_group": "C222", "property": "effective masses", "method": {"name": "r²SCAN+rVV10 without spin–orbit coupling or phonons, as the bare bands' conductivity masses, averaged over each edge's carriers at 300 K", "program": "The DFT code and BoltzTraP2 26.3.1", "known_error": "In our tests against HSE06 with spin–orbit coupling, r²SCAN's mean masses were 8% off for the electrons of 12 semiconductors and 13% off for the holes of nine, which were mostly too light."}, "notes": ["A carrier's mass is the harmonic mean over directions.", "The distance to the next band is the least at one k-point, among the states within 0.1 eV of the edge.", "Coordinates of k are in the reciprocal axes of the conventional cell.", "The remaining notes are on the crystal's structure and ground state.", "The gap in r²SCAN+rVV10 is typically 20 to 30% too narrow, by our tests."], "values": {"electron_mass_mₑ": 0.51, "electron_masses_by_direction_mₑ": {"along a": 0.34, "along c": 0.38, "along b": 3.4}, "electron_density_of_states_mass_mₑ": 1.4, "effective_density_of_conduction_states_at_300_K_per_cm3": 4.3e+19, "conduction_bottom_at": "Γ", "distance_to_the_next_conduction_band_eV": 0.19, "hole_mass_mₑ": 0.95, "hole_masses_by_direction_mₑ": {"along b": 0.64, "along a": 0.99, "along c": 1.8}, "hole_density_of_states_mass_mₑ": 1.0, "effective_density_of_valence_states_at_300_K_per_cm3": 2.6e+19, "valence_top_at": "zone-boundary point k = (0, 0, 0.5)", "distance_to_the_next_valence_band_eV": 0.2}, "structure": {"cell": {"a": 6.118, "b": 14.955, "c": 6.108}, "sites": [["Cs", "4k", 0.25, 0.25, 0.2446], ["Mg", "2a", 0, 0, 0], ["Mg", "2b", 0, 0.5, 0], ["Mg", "2c", 0.5, 0, 0.5], ["Si", "2d", 0, 0, 0.5], ["As", "8l", 0.2269, 0.0967, 0.7265]], "relaxed_in": "r²SCAN+rVV10", "starting_structure": "a calculated one, made by putting other elements into a structure from the Materials Project or the Crystallography Open Database and relaxing it with the learned potential PET-OMat"}, "ground_state": {"method": "r²SCAN+rVV10", "program": "dft", "energy_above_hull_meV_per_atom": 0, "magnetic_order": "none"}, "run_times": {"this_property": ["r²SCAN+rVV10 single point with band energies (10 atoms, 36 k-points, bands at 42 k-points): 26 s on 4 vCPUs (Intel Xeon).", "r²SCAN+rVV10 single point with band energies, 5 runs (10 atoms, 36 k-points): from 18 s (bands at 256 k-points) to 41 s (bands at 320 k-points) on 16 vCPUs (Intel Xeon), summing to 2.3 min.", "BoltzTraP2, band interpolation and Boltzmann transport (10 atoms, 5 bands, 773 irreducible k-points): 25 s on 4 vCPUs (AMD EPYC).", "Together these used 41 vCPU-minutes."]}}